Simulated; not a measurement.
{"formula": "Ag", "space_group": "Fm-3m", "property": "dilute substitutional solute", "of": {"solute": "Sr"}, "method": {"name": "r²SCAN supercell, relaxed in a fixed cell and corrected for its strain", "program": "dft", "known_error": "In pure non-magnetic metals, plain r²SCAN missed 22 measured heats of solution by 0.13 eV on average and up to 0.5, 32 changes of volume by 0.6 Å³ and up to 3.8, with transition metals' the worst, and 18 bindings with a vacancy by 0.07 eV and up to 0.2, and all three heats at saturation were 0.3 to 0.7 eV too high."}, "notes": ["One atom of Sr took the place of one of Ag in a supercell of 48 atoms that repeats every 10.1 Å, and the atoms were relaxed in the fixed cell.", "No site between the atoms was calculated. Each relaxation kept its starting symmetry, so a lower form with less would have been missed. Zero-point motion and the entropy of vibrations are left out."], "caution": "Some of these results are doubtful; see the notes after them.", "structure": {"cell": {"a": 4.105}, "sites": [["Ag", "4a", 0, 0, 0]], "relaxed_in": "r²SCAN", "starting_structure": "a measured one from the Crystallography Open Database"}, "values": {"replaces": "Ag", "heat_of_solution_from_its_element_eV": 0.21, "heat_of_solution_at_saturation_eV": 1.3, "change_of_volume_Å3_per_solute_atom": 18.0, "strongest_binding_with_a_neighbouring_vacancy_eV": 0.43}, "ground_state": {"method": "r²SCAN", "program": "dft", "energy_above_hull_meV_per_atom": 0, "magnetic_order": "none"}, "notes_on_the_results": {"notes": ["Its heat of solution is 0.21 eV, counted from fcc Sr (space group Fm-3m, ferromagnetic in r²SCAN, unlike the real metal; the moments lower it by about 8 meV per atom). At saturation the heat is 1.30 eV, with a chemical potential, counted from the element at 0 K, of −1.08 eV for Sr, in equilibrium with solid SrAg₅ from the Materials Project. The higher that is, the less dissolves.", "Relaxing moves the nearest atoms: 12 Ag by 0.12 Å outwards on average. By the cell's stress and the host's bulk modulus, each atom of Sr would swell the crystal by 18.0 Å³, or 104% of a mean atom's volume. For the fixed cell's strain, 0.08 eV has been taken off its energy there. For so large a misfit, larger cells changed the heats by up to 0.2 eV in our tests. No moment was put on the solute.", "Its binding energy with a vacancy of Ag at 2.90 Å is 0.43 eV, so they attract. There the Sr moves 0.73 Å towards the empty site, which is 25% of the way. That is counted from the solute and the vacancy in cells of their own, with every cell corrected for its strain."]}, "run_times": {"this_property": ["Choice of a supercell: 3 s on 16 vCPUs (AMD EPYC).", "r²SCAN single point, 3 runs (1 atom, 8,640 k-points): 38 to 40 s each on 4 vCPUs (AMD EPYC), summing to 2.0 min.", "r²SCAN single point, 6 runs: from 65 s (48 atoms, 3×3×3 k-mesh, spin-polarised) to 4.9 min (47 atoms, 180 k-points) on 16 vCPUs (AMD EPYC), summing to 14 min.", "r²SCAN relaxation in a fixed cell, 6 runs (3×3×3 k-mesh): from 33 s (48 atoms, 3 steps) to 2.2 min (47 atoms, 6 steps) on 16 vCPUs (AMD EPYC), summing to 6.8 min.", "Together these used 5.8 vCPU-hours.", "Its runs, timed or not, include those on the perfect crystal, but not any shared ones behind its elements' energies and its competing phases."]}}